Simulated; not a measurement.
{"formula": "CaF2", "space_group": "Pnma", "property": "lattice thermal conductivity", "of": {"temperature_K": 600}, "method": {"name": "the phonons' Boltzmann equation with three-phonon, four-phonon and isotope scattering, and wave-like tunnelling between branches, on forces from r²SCAN", "program": "The DFT code, phono3py 4.13 and FourPhonon 1.3, with our own scripts for the force constants", "known_error": "In our tests near 300 K, some in PBEsol, crystals that were too anharmonic for this method or had imaginary modes came out at 0.3 to 4 times the measured value."}, "notes": ["Wavevectors q are in the reciprocal axes of the conventional cell.", "The remaining notes are on the crystal's structure and ground state.", "A real form can lie above another if it is made at high pressure or temperature. DFT can also misrank two forms, as r²SCAN puts rutile above anatase, and hcp Co above bcc.", "The gap of a halide in r²SCAN is typically 25 to 35% too narrow, by our tests."], "caution": "Some of these results are doubtful; see the notes after them.", "structure": {"cell": {"a": 5.927, "b": 3.563, "c": 6.972}, "sites": [["Ca", "4c", 0.2492, 0.25, 0.111], ["F", "4c", 0.3573, 0.25, 0.426], ["F", "4c", 0.479, 0.25, 0.8355]], "relaxed_in": "r²SCAN", "starting_structure": "a calculated one from the Materials Project"}, "values": {"conductivity_W_per_m_K": null}, "ground_state": {"method": "r²SCAN", "program": "dft", "energy_above_hull_meV_per_atom": 35, "magnetic_order": "none"}, "notes_on_the_results": {"notes": ["The conductivity isn't settled, since at 600 K the calculated widths of its phonons are on average 11.0% of their frequencies, and we trust this perturbation theory only up to 8%. Without four-phonon scattering, whose calculated rates are unsure once they are so high, the mean width would be 7.4%. The fitted force constants give no imaginary phonon.", "The solution itself came to 1.80 W/(m K), as a mean over directions. That and the figures below may be far off, and count as no values. In our tests, crystals that were too anharmonic mostly came out at 0.4 to 0.9 times their measured conductivities, but CuI at 4 times. The force constants were fitted to the forces in 118 randomly displaced supercells, with Born charges found by perturbation theory with r²SCAN.", "By direction, the solution came to 1.79 W/(m K) along a, 1.83 along b and 1.79 along c.", "The heat capacity is 3.26 MJ/(m³ K). In displacements as large as classical thermal motion's, the cubic forces are 24% of the harmonic ones. The strongest bonds set that figure, which says little of a loosely held atom. Over all the modes, most of which carry little heat, the phonons' widths are on average 11.0% of their frequencies, and would be 7.4% without four-phonon scattering. Four-phonon collisions make 25% of the scattering of those that carry the heat.", "Half of the heat is carried by phonons below 93 cm⁻¹, and nine tenths below 316, in a spectrum that reaches 508. Half is carried by free paths of over 1.5 nm, in modes that hold 2.3% of the heat capacity. Half is carried by phonons that are faster than 2.9 km/s, and half by those that live longer than 0.53 ps. These medians follow whichever modes still carry the heat, so more scattering can raise them.", "By frequency, in steps of 50 cm⁻¹ from zero, the shares of the heat are 22, 31, 11, 8, 8, 7, 5, 2 and 4%, with 1% above 450. By branch, counted from the lowest at each wavevector, the first 6 carry 15, 21, 19, 5, 2 and 1%, and the other 30 together 36%.", "These are the 8 modes with the largest shares of the heat on this mesh of 637 wavevectors, each with its number of equivalent wavevectors, its frequency, speed and lifetime, and their joint share: branch 3 at q = (0, 0, 1/7), ×2, 45 cm⁻¹, 6.5 km/s, 4.4 ps, 2.9%; branch 3 at q = (1/7, 0, 0), ×2, 53 cm⁻¹, 6.5 km/s, 3.2 ps, 2.6%; branch 3 at q = (0, 1/13, 0), ×2, 43 cm⁻¹, 5.7 km/s, 4.0 ps, 2.2%; branch 3 at q = (1/7, 0, 1/7), ×4, 67 cm⁻¹, 6.1 km/s, 2.0 ps, 2.2%; branch 2 at q = (1/7, 1/13, 0), ×4, 38 cm⁻¹, 3.4 km/s, 5.8 ps, 2.0%; branch 2 at q = (0, 1/13, 1/7), ×4, 35 cm⁻¹, 3.5 km/s, 4.9 ps, 1.7%; branch 3 at q = (1/7, 1/13, 0), ×4, 68 cm⁻¹, 6.0 km/s, 1.5 ps, 1.6%; branch 2 at q = (1/7, 1/13, 1/7), ×8, 45 cm⁻¹, 3.6 km/s, 2.3 ps, 1.6%. The modes nearest Γ also stand for the longer waves that the mesh misses, so their shares, and those of the lowest frequencies, depend on the mesh. The four-phonon rates are sampled at random, so the lifetime and share of a mode that is scattered mostly that way can be far off.", "It would be 20% higher without four-phonon scattering, the same with one isotope of each element, and the same by relaxation times, which treat every collision as resisting the flow. Tunnelling between modes gives 47% of it, or 0.86 W/(m K), which is left out of the shares of the heat above. Tunnelling isn't calculated again for any figure in grains, with one isotope or without four-phonon scattering. Our own correction for the longest sound waves, which phono3py's mesh samples poorly, gives 6% of the conductivity. In grains of 100 nm, whose walls scatter every phonon, it is 1.75 W/(m K), or 97% as much.", "At 600 K its phonons are strongly damped. Heat then also shifts their frequencies, which is left out, and can change the value by a third or more.", "A separate calculation of its harmonic spectrum, by frozen waves, found no imaginary mode at its own wavevectors.", "The remaining notes are on the crystal's structure and ground state.", "The crystal lies 35 meV per atom above another structure of this formula, a measured one (COD 2300449) in space group Fm-3m."]}, "run_times": {"this_property": ["Drawing of randomly displaced supercells: 2 s on 4 vCPUs (AMD EPYC).", "r²SCAN single point, 80 runs: from 10 s (36 atoms, 2×2×2 k-mesh) to 22 s (48 atoms, 2×2×2 k-mesh) on 4 vCPUs (AMD EPYC), summing to 21 min.", "r²SCAN single point, 42 runs (60 atoms): from 9 s (8 k-points) to 12 s (2×2×2 k-mesh) on 16 vCPUs (AMD EPYC), summing to 7.2 min.", "r²SCAN DFPT permittivity and Born charges with their ground state (12 atoms, 60 k-points, further k-points of its own for the field's response): 5 s on 16 vCPUs (AMD EPYC).", "phono3py and FourPhonon, phonon Boltzmann transport with three-phonon scattering and randomly sampled four-phonon processes, after a fit of force constants to given forces (12 atoms, 637 three-phonon q-points): 3.9 min on 16 vCPUs (Intel Xeon).", "Together these used 4.4 vCPU-hours."]}}